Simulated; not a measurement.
{"formula": "LiRh2Si2", "space_group": "P4/mbm", "property": "Seebeck coefficient against doping and temperature", "of": {"carriers": "electrons"}, "method": {"name": "Boltzmann equation at a constant relaxation time, on r²SCAN's bands with spin–orbit coupling", "program": "The DFT code and BoltzTraP2 26.3.1", "known_error": "In our tests on six undoped semimetals at 300 K, it had the wrong sign in four, and missed the measured coefficients by 9 to 177 μV/K. In later tests with the DFT code on ScAs and WSi₂, whose bands overlap by over 1 eV, it had the right signs, and missed their small coefficients by up to 7 μV/K. Our only test on a doped crystal whose bands overlap by over 0.1 eV in r²SCAN was Cu₃SbSe₄, which is really a semiconductor, and there it missed measured coefficients by up to 340 μV/K."}, "notes": ["Each mass is that of one parabolic band with as many electrons and the same conductivity or Seebeck coefficient. Those are of the electrons alone, and count the undoped crystal's own among them.", "The values without an axis are for grains of all orientations side by side.", "While one sign of carrier conducts, the coefficient depends on how the relaxation time changes with energy, and not on its length. The second set of values has scattering in proportion to the density of states, which in doped crystals missed measurements by more, nearly always falling short, and sometimes had the wrong sign. Among undoped semimetals it had the measured sign in CoSi, NbP, NbAs, TaAs and ScAs, but on r²SCAN's bands not in Fe₂VAl.", "Doping only moves the Fermi level in the static crystal's bands, which is crude at 10²¹ per cm³. Phonon drag and polarons are left out, and whether the crystal can be so doped or so heated isn't calculated."], "caution": "Some of these results are doubtful; see the notes after them.", "structure": {"cell": {"a": 6.988, "c": 2.737}, "sites": [["Li", "2a", 0, 0, 0], ["Rh", "4h", 0.1496, 0.6496, 0.5], ["Si", "4g", 0.3547, 0.8547, 0]], "relaxed_in": "r²SCAN", "starting_structure": "a calculated one from the Materials Project"}, "values": {"net_doping_per_cm3": [1e+18, 1e+19, 1e+20, 1e+21], "seebeck_coefficient_microvolt_per_K": {"300 K": [4, 4, 4, 2], "600 K": [5, 5, 5, 2], "900 K": [6, 5, 5, 3]}, "seebeck_coefficient_with_scattering_by_density_of_states_microvolt_per_K": {"300 K": [-1, -1, -1, 1], "600 K": [3, 3, 3, 4], "900 K": [6, 6, 6, 7]}, "seebeck_coefficient_by_axis_microvolt_per_K": {"a": {"300 K": [5, 5, 5, 2], "600 K": [6, 5, 5, 1], "900 K": [5, 5, 4, 0]}, "c": {"300 K": [3, 3, 3, 2], "600 K": [5, 5, 5, 5], "900 K": [7, 7, 7, 7]}}, "conductivity_over_relaxation_time_1e18_per_ohm_m_s": {"300 K": [360, 360, 360, 350], "600 K": [370, 370, 370, 360], "900 K": [370, 370, 370, 370]}, "conductivity_over_relaxation_time_by_axis_1e18_per_ohm_m_s": {"a": {"300 K": [340, 340, 340, 330], "600 K": [350, 350, 350, 340], "900 K": [350, 350, 350, 350]}, "c": {"300 K": [410, 410, 400, 400], "600 K": [410, 410, 400, 400], "900 K": [410, 410, 400, 400]}}, "undoped_seebeck_coefficient_microvolt_per_K": {"300 K": 4, "600 K": 5, "900 K": 6}, "undoped_seebeck_coefficient_with_scattering_by_density_of_states_microvolt_per_K": {"300 K": -1, "600 K": 3, "900 K": 6}, "undoped_seebeck_coefficient_by_axis_microvolt_per_K": {"a": {"300 K": 5, "600 K": 6, "900 K": 5}, "c": {"300 K": 3, "600 K": 5, "900 K": 7}}, "undoped_conductivity_over_relaxation_time_1e18_per_ohm_m_s": {"300 K": 360, "600 K": 370, "900 K": 370}, "undoped_conductivity_over_relaxation_time_by_axis_1e18_per_ohm_m_s": {"a": {"300 K": 340, "600 K": 350, "900 K": 350}, "c": {"300 K": 410, "600 K": 410, "900 K": 410}}, "undoped_carriers_of_each_sign_per_cm3": {"300 K": 7.3e+21, "600 K": 7.3e+21, "900 K": 7.3e+21}, "fermi_level_above_the_conduction_band_bottom_eV": {"300 K": [1.8, 1.8, 1.81, 1.87], "600 K": [1.8, 1.8, 1.81, 1.87], "900 K": [1.8, 1.8, 1.81, 1.86]}, "conductivity_mass_in_electron_masses": {"300 K": [1.1, 1.1, 1.1, 1.1], "600 K": [1.1, 1.1, 1.1, 1.1], "900 K": [1.1, 1.1, 1.1, 1.1]}, "seebeck_mass_in_electron_masses": {"300 K": [0.64, 0.64, 0.64, 0.68], "600 K": [0.66, 0.66, 0.66, 0.7], "900 K": [0.68, 0.68, 0.68, 0.71]}, "overlap_of_these_bands_eV": 2.95}, "ground_state": {"method": "r²SCAN", "program": "dft", "energy_above_hull_meV_per_atom": 2, "magnetic_order": "none"}, "notes_on_the_results": {"notes": ["The undoped crystal's own electrons and holes change the coefficient by 10 μV/K or more up to 10²¹ per cm³ at 300 K, up to 10²¹ at 600 K and up to 10²¹ at 900 K, and the second set's often at heavier doping and lower temperature too. Those values, of which some even have their sign reversed, hang on the overlap, and on giving electrons and holes the same relaxation time. HSE06 gives these bands no gap.", "The bands have an overlap of 2.95 eV, against an overlap of 2.96 eV without spin–orbit coupling. A narrow gap or an overlap can change much with the method, and these results with it.", "Within 0.3 eV of their bottom, the conduction bands have minima at X (2 valleys) and at a point near k = (0.08, 0.08, 0) (4 valleys, 0.24 eV higher). Here k is in the reciprocal axes of the conventional cell. Valleys with a barrier of under 15 meV between them count as one.", "BoltzTraP2 interpolated the bands from 741 k-points that symmetry leaves distinct, and misses further points in and around the overlap by about 8 meV.", "If the real crystal has a gap, even HSE06 may leave it too narrow or closed, since the structure was relaxed without one, which can move the bonds that set it.", "The undoped values hang on the overlap, and the coefficient above all on the assumption that electrons and holes have the same relaxation time. At 300 K the two sets disagree even in its sign, so the bands alone don't settle it.", "No doping that was calculated gives the coefficient the carriers' own sign, so they have no power factor."]}, "run_times": {"this_property": ["r²SCAN+SOC single point with band energies, 4 runs (10 atoms, 400 k-points): from 12 s (bands at 45 k-points) to 49 s (bands at 254 k-points) on 16 vCPUs (Intel Xeon), summing to 2.3 min.", "BoltzTraP2, band interpolation and Boltzmann transport (10 atoms, 17 bands, 741 irreducible k-points): 25 s on 4 vCPUs (AMD EPYC).", "BoltzTraP2, band interpolation and search for valleys (10 atoms, 17 bands, 741 irreducible k-points): 20 s on 4 vCPUs (AMD EPYC).", "Together these used 40 vCPU-minutes."]}}